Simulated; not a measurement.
{"formula": "BaAg2TiF8", "space_group": "P2/m", "property": "orbital make-up of the electronic states", "method": {"name": "r²SCAN, with Löwdin's projections of the states", "program": "our DFT code", "known_error": "In our tests on 61 crystals, our DFT code and VASP agreed within 0.05 eV on a centre and 1 point on a share nine times in ten, but another choice of orbitals often changes a share by 10 to 60% of itself, and typically moves a centre by 0.1 eV, or by 0.3 for an early metal's d and 0.7 for a metal's p."}, "notes": ["Our DFT code projects the states on free atoms' orbitals, made orthogonal by Löwdin's method, and our own script averages over energy, so counts and shares are approximate.", "A shell's centre is the mean energy of the middle 80% of its filled states, over all its element's atoms, and its marks are the means around their 10% and 90% points. Its count includes its share of the bonds, so a formally empty shell has one too.", "What a shell has below the lowest energy that is counted, as in the 2s bands of N, O and F, is left out, so its count can be short.", "Energies are from the valence-band top, and states are counted down to −12 eV, or −17 for Ba 5p. A shell may have gaps between its marks, so its centre is a mean and needn't be a level. Weight in a distant band can pull a mark far out, and the centre too.", "The shares of the highest filled and the lowest empty state are means over any states that are degenerate with them. Those within 0.3 eV can differ, since a flatter band nearby can outweigh that state.", "The rest of the states lies in shells that aren't named, such as most elements' outer s, or in no orbital, as between the atoms. Most metals' empty p shells aren't projected on, so their neighbours' counts and shares take in part of that weight.", "The empty d shell of Ba is projected on for the shares, and not for the counts.", "The d shell of Ba is wide enough to take in part of the neighbours' states, so its weight in the filled states can be too high.", "These states are calculated without spin–orbit coupling, which would split Ba 5p.", "The remaining notes are on the crystal's structure and ground state.", "r²SCAN puts Cu's and Ag's filled d levels too high, so such a compound's gap is typically 1 to 2 eV too narrow, and can close."], "values": {"filled_shells": {"Ag 4d": {"electrons_per_atom": 9.9, "centre_eV": -1.06, "lower_mark_eV": -2.6, "upper_mark_eV": -0.4}, "Ba 5p": {"electrons_per_atom": 5.9, "centre_eV": -10.93, "lower_mark_eV": -11.1, "upper_mark_eV": -9.7}, "Ti 3d": {"electrons_per_atom": 1.7, "centre_eV": -5.65, "lower_mark_eV": -6.1, "upper_mark_eV": -3.8}, "F 2p": {"electrons_per_atom": 5.6, "centre_eV": -4.17, "lower_mark_eV": -5.8, "upper_mark_eV": -2.6}}, "shares_within_0.3_eV_of_the_valence_band_top_percent": {"Ag 4d": 74, "F 2p": 24, "Ti 3d": 1, "the rest": 1}, "shares_within_0.3_eV_of_the_conduction_band_bottom_percent": {"Ti 3d": 81, "F 2p": 14, "the rest": 4}, "shares_of_the_highest_filled_state_percent": {"Ag 4d": 73, "F 2p": 26}, "shares_of_the_lowest_empty_state_percent": {"Ti 3d": 82, "F 2p": 10, "Ba 5d": 1, "the rest": 7}}, "structure": {"cell": {"a": 4.525, "b": 7.607, "c": 5.509, "beta": 96.06}, "sites": [["Ag", "2i", 0, 0.2541, 0], ["Ba", "1g", 0.5, 0, 0.5], ["Ti", "1h", 0.5, 0.5, 0.5], ["F", "2m", 0.0209, 0, 0.7538], ["F", "2n", 0.1547, 0.5, 0.2824], ["F", "4o", 0.3648, 0.3182, 0.6931]], "relaxed_in": "r²SCAN", "starting_structure": "a calculated one from the Alexandria database"}, "ground_state": {"method": "r²SCAN", "program": "our DFT code", "energy_above_hull_meV_per_atom": 79, "magnetic_order": "none"}, "notes_on_the_results": {"notes": ["The highest energy at which Ba 5p holds most of the states is −10.58 eV, and the next band begins 4.25 eV above that."]}, "run_times": {"this_property": ["Our DFT code, r²SCAN single point with density of states, 2 runs (12 atoms, 120 k-points, 1,040-point k-mesh for the density of states): 26 to 36 s each on 16 vCPUs (AMD EPYC).", "Of these, the runs added for the analysis of the shells (methods run: r²SCAN) used 6.9 vCPU-minutes.", "Of these, the runs added for the analysis of the band edges (methods run: r²SCAN) used 9.6 vCPU-minutes.", "A calculation may also rest on runs that weren't added for it."]}}